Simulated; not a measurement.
{"formula": "Ti4RuIr3", "space_group": "Fmmm", "property": "Mössbauer parameters", "of": {"nucleus": "193Ir"}, "method": {"name": "r²SCAN", "program": "dft", "known_error": "These runs use's own PAW data, which differ from the ground state's."}, "notes": ["Spin–orbit coupling is left out, which can move the gradients at and beside Ir. In our tests it moved some heavy elements' by next to nothing, and Bi's in Bi₂Se₃ by over half.", "Where the asymmetry is near 1, the signs and Vzz's axis say little."], "values": {"sites": {"Ir1": {"isomer_shift_mm_per_s": 1.54, "quadrupole_splitting_mm_per_s": -1.82, "Vzz_1e21_V_per_m2": -10.6, "asymmetry": 0.86, "Vzz_axis": "along a (towards a neighbouring Ru)"}, "Ir2": {"isomer_shift_mm_per_s": 1.4, "quadrupole_splitting_mm_per_s": 1.52, "Vzz_1e21_V_per_m2": 8.78, "asymmetry": 0.88, "Vzz_axis": "along b"}}, "mean_isomer_shift_mm_per_s": 1.45}, "structure": {"cell": {"a": 5.95, "b": 6.672, "c": 11.907}, "sites": [["Ti", "16j", 0.25, 0.25, 0.1241], ["Ru", "4a", 0, 0, 0], ["Ir", "4b", 0, 0, 0.5], ["Ir", "8i", 0, 0, 0.2506]], "relaxed_in": "r²SCAN", "starting_structure": "a calculated one from the Alexandria database"}, "ground_state": {"method": "r²SCAN", "program": "dft", "energy_above_hull_meV_per_atom": 46, "magnetic_order": "none"}, "notes_on_the_results": {"notes": ["The parameters are for atoms at rest. Velocities are for the γ ray of 73 keV. The splitting has the sign of eQVzz, for the ground level's tabulated quadrupole moment Q of +751 mb (Stone, IAEA, INDC(NDS)-0833, 2021). A site's number counts its element's sites in the structure's order.", "By Löwdin's projections in the DFT code, Ir1's d orbitals hold 7.98 electrons, and dxy + dx²−y² − (dxz + dyz)/2 − dz² is +0.03, with z along the axis of Vzz; Ir2's d orbitals hold 8.00 electrons, and dxy + dx²−y² − (dxz + dyz)/2 − dz² is −0.11, with z along the axis of Vzz. These counts move charge from anions to cations, so they compare only between sites with like neighbours, and to about 0.03 electron. A positive imbalance makes Vzz more positive, but uneven p orbitals, which aren't counted, often outweigh it.", "The isomer shift is against Ir metal, from the density at the nucleus by a straight line that is fitted to the measured shifts of 7 sites. So few sites make the known error itself unsure, and five of them are complex ions, which we calculated in salts of our own choice."]}, "run_times": {"this_property": ["r²SCAN single point with electric field gradients (8 atoms, 3,456 k-points): 2.4 min on 4 vCPUs (Intel Xeon).", "r²SCAN single point with electric field gradients on a coarser k-mesh as a check (8 atoms, 1,536 k-points): 1.9 min on 4 vCPUs (Intel Xeon).", "r²SCAN single point (8 atoms, 720 k-points): 39 s on 4 vCPUs (AMD EPYC).", "Together these used 20 vCPU-minutes."]}}